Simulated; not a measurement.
{"reaction": "[MoOF₅(OH)]²⁻ + HF ⇌ [MoOF₆]²⁻ + H₂O", "what": "Exchange of hydroxide, oxide or water for HF, to give Mo(VI) with 6 × fluoride, at a net charge of −2", "ligand": {"name": "fluoride", "as_a_neutral_molecule": "HF", "SMILES_without_its_movable_protons,_and_with_its_donors_numbered": "[F-:1]"}, "about": "An equilibrium in water at 25 °C and infinite dilution, of the sort that decides what wet etches, cleans and polishes dissolve and keep in solution. A complex here has one central atom, and is given in its lowest form found, with whatever number of bound waters that has. Ions and ligands are crossed to fill series, so many of these species would really precipitate, polymerise or react further, or form too slowly to be seen, and none of that is considered.", "series": ["Exchange of hydroxide, oxide or water for HF, to give M(VI) with 6 × fluoride, at a net charge of −2", "Exchange of hydroxide, oxide or water for L, with a charge of 0, to give Mo(VI) with 6 × L, at a net charge of −2", "Exchange of hydroxide, oxide or water for HF, to give Mo(VI) with n × fluoride, at a net charge of −2", "Exchange of hydroxide, oxide or water for HF, to give Mo(VI) with 6 × fluoride, at a net charge of q"], "method": {"solvent": "There are two models of the water, both inside a continuum. The fuller one gives each solute 12 explicit outer waters, beyond any that are bound to its centre. The other has no outer waters. The continuum has no hydrogen bonds, and hydrates small or highly charged ions too weakly, so without outer waters a reaction that neutralises charge is often too favourable by many powers of ten.", "structures": "The learned potential OrbMol-v2, with a cheap continuum and corrections from DFT, searched the number of bound waters, the donors, the protons' places, the shape and the conformation. The lowest forms were then relaxed in B3LYP-D4 by PySCF, in C-PCM water with SMD's radii, with def2-SVP on H to F, def2-TZVP on heavier atoms (less the main groups' f functions), and diffuse functions on N, chalcogens and halogens. They were ranked by their free energy in ωB97M-V, the main method, less 8 kJ/mol for each bound water, which is our estimate of its gain from outer waters. The lowest was given outer waters, as were any close second and any likely form with one or two more bound waters, which may last only among outer ones. The lowest of those was then taken, by that method and the potential's vibrations, or by DFT's own where those were in doubt. It's used in every method. The model with no outer waters uses the form from which that cluster was begun, which needn't be its own lowest. Except under its clusters, a species is described below as it is with no outer waters.", "outer_waters": "The learned potential searched about 250 arrangements of the outer waters on that form, and B3LYP-D4 relaxed the whole of the likeliest cluster in which the solute keeps its protons and ligands. Its vibrations are from one-sided differences of DFT's forces, less the potential's estimate of their anharmonic error. A solute X has the chemical potential of X(H₂O)₁₂, less that of (H₂O)₁₂ at a twelfth of the liquid's concentration. One minimum so stands for the liquid's many arrangements. Bound waters may come off as it relaxes, which leaves more than 12 outer ones, and those further ones are subtracted at water's own chemical potential. The solute's conformation isn't searched again among the waters, so it may keep an inner hydrogen bond that they would really open. A free ligand, or an ion with only water's ligands, usually has the mean of two or three independent searches. Any CCSD(T) value with outer waters is ωB97M-V's, plus what CCSD(T) changes in the reaction without them, in which each proton is for this counted as H₃O⁺ less H₂O. There is none if a species has another form among the waters.", "free_energies": "All methods share the terms for nuclear motion: a rigid rotor with B3LYP-D4's unscaled harmonic vibrations, from differences of its forces, with Grimme's free-rotor entropy for modes under about 100 cm⁻¹. Small imaginary wavenumbers, which waters' nearly free turns often give, count as real. The terms include the spin's multiplicity and the symmetry number, which for a complex and its clusters is that of its donors on the nearest ideal polyhedron, halved if it's chiral and its ligand isn't. A linear complex has the whole molecule's, if that is larger. Other forms, conformers and orbital degeneracy aren't counted. Solutes are at 1 mol/L, and water is the pure liquid.", "stand_ins": "So it searched again, with a closed-shell element standing in for the centre, for the forms and outer waters of [MoOF₅(OH)]²⁻, and for the forms and outer waters of [MoOF₆]²⁻. DFT relaxed both results with the real element, and the second was taken if it was clearly lower or a new form.", "further_searches": "The outer waters of [MoOF₅(OH)]²⁻ were searched three more times than usual, since its first result was in doubt, and it has the mean of the clusters that are given below.", "energies": "Final energies are single points by PySCF, in the def2-TZVPD basis with density fitting, in SMD's continuum of water at 25 °C, with SMD18's radii for Br and I and at least 2 Å for each metal. Elements past Kr have def2's scalar-relativistic core potentials, and there is no other relativity, no spin–orbit coupling and no counterpoise correction. The second continuum is C-PCM, with 1.2 times the van der Waals radii (1.32 Å for H, and at least 2.4 Å for metals) and no surface tensions. The values in a vacuum are on the same structures. There most ions with two or more negative charges don't bind their last electrons, which only the basis holds in. CCSD(T) is a composite estimate of its basis limit in a vacuum, with ωB97M-V's solvation energy added: Hartree–Fock in quadruple zeta, MP2's correlation extrapolated from triple and quadruple zeta (both by PySCF), and Psi4's DLPNO-CCSD(T) less its local MP2 in triple zeta, with its normal cut-offs, but for a tight one on pairs and looser ones on triples. The bases are jun-cc-pV(n+d)Z for H, B to F and Al to Cl, cc-pwCVnZ for the d block, and aug-cc-pwCVnZ less its highest diffuse shell for the heavier p block, with core potentials from Cu on. The d block's outer cores and the heavier p block's d shells are correlated, and other cores are frozen. On 14 small reactions of ours, the local approximation was 0.014 eV (0.6% of their mean size) from canonical CCSD(T) on average, and at most 0.04 eV (3%), and bound every complex a little too weakly. The local approximation can err more for a metal's oxo ions than for other species. On seven such reactions it was within 0.04 eV of canonical CCSD(T) for four, and off by 1.0, 2.2 and 2.3 powers of ten for the rest, the last being for HMnO₄'s pKa with no outer waters, which it puts at −2.0 against the canonical −4.3 (about 50% off).", "water": "With outer waters, a water molecule's chemical potential is the step from (H₂O)₁₂ to (H₂O)₁₃, by the means of about 16 searches of each. Without them, it's that of one molecule in the continuum, at 55.34 mol/L.", "properties": "Charges, spins and Wiberg's bond orders are of ωB97M-V's orbitals in SMD, in intrinsic atomic orbitals that are built on the free atoms' Hartree–Fock orbitals. The frontier levels are that calculation's too, where the lowest empty one is often a diffuse state, and the dipole is about the centre of mass.", "tests": "Of 464 species that were searched again with twice the starts, 13 came out over 14 kJ/mol lower with outer waters, which is 2.5 powers of ten in a constant, and 13 as much higher. The largest fall was 25 kJ/mol. Of 925 searches of outer waters on ions that had several, 1 ended over 25 kJ/mol above their middle one, or the lower of two. Such a stray is left out, but wouldn't be noticed in a complex with a ligand, which nearly always has only one. In 189 reactions with no outer waters, ωB97M-V/def2-QZVPPD was 2.9 kJ/mol from the main method on average (4.2% of their free energies' mean size). In 189 reactions with no outer waters, ωB97M-V by Psi4 was 0.9 kJ/mol from the main method on average (1.3% of their free energies' mean size).", "runs": "The runs below include those on rival forms, whose warnings needn't apply to the forms that are used."}, "results": [{"model": "with 12 outer waters", "equation": "[MoOF₅(OH)]²⁻ + HF ⇌ [MoOF₆]²⁻ + H₂O", "known_error": "We found too few measured constants of this sort to check it. As a rough guide, this is the check of our binding constants. Against 553 binding constants that were measured, or follow from measured constants, ωB97M-V's values with 12 outer waters were 2.5 powers of ten off on average (50% of their mean size), with a mean error of +1.8.", "scatter": "Independent searches of one solute's outer waters scatter by about 6 kJ/mol, which here is a standard deviation of about 1.3 in the value.", "log₁₀ K of exchange": {"ωB97M-V": 3.4, "PBE0-D3(BJ)": 2.0, "r²SCAN-D4": 1.4, "CCSD(T)": 2.5}, "agreement": "The 4 methods agree in sign, and span 2.0, or 59% of ωB97M-V's value. They share the structures and the model of the water, whose errors aren't in that spread."}, {"model": "with no outer waters", "equation": "[MoOF₅(OH)]²⁻ + HF ⇌ [MoOF₆]²⁻ + H₂O", "known_error": "We found too few measured constants of this sort to check it. As a rough guide, this is the check of our binding constants. Against 553 binding constants that were measured, or follow from measured constants, ωB97M-V's values with no outer waters were 9.3 powers of ten off on average (185% of their mean size), with a mean error of +9.3.", "log₁₀ K of exchange": {"ωB97M-V": 6.5, "PBE0-D3(BJ)": 6.2, "r²SCAN-D4": 6.8, "LC-ωPBE-D3(BJ)": 7.1, "CCSD(T)": 5.6}, "agreement": "The 5 methods agree in sign, and span 1.5, or 23% of ωB97M-V's value. They share the structures and the model of the water, whose errors aren't in that spread.", "in_another_continuum": {"ωB97M-V in C-PCM": 6.8}}], "free_energy's_parts_kJ_per_mol": {"ωB97M-V energy in a vacuum": -54.3, "ωB97M-V SMD solvation": 5.4, "B3LYP-D4 nuclear motion, with spin and symmetry": 11.7, "total with no outer waters": -37.2, "ωB97M-V change to the model with outer waters": 17.9, "total with 12 outer waters": -19.3}, "species": [{"species": "[MoOF₅(OH)]²⁻", "spin": "singlet", "coordination_number": 7, "shape": "pentagonal bipyramidal", "opposite_each_other": ["F and O"], "bonds_to_the_centre": [{"donor": "F", "B3LYP-D4_lengths_Å": [1.975, 1.979, 1.988, 2.008, 2.025], "ωB97M-V_bond_orders": [0.54, 0.54, 0.53, 0.5, 0.41]}, {"donor": "O", "B3LYP-D4_lengths_Å": [1.695], "ωB97M-V_bond_orders": [1.84]}, {"donor": "OH", "B3LYP-D4_lengths_Å": [1.988], "ωB97M-V_bond_orders": [0.73]}], "ωB97M-V_charges_e": {"Mo": 2.12, "F, on average": -0.62, "O": -0.55, "OH": -0.47}, "most_positive_proton": {"on": "O", "ωB97M-V_charge_e": 0.383, "B3LYP-D4_bond_length_Å": 0.971}, "ωB97M-V_levels_eV": {"highest filled": -10.631, "lowest empty": -0.024}, "ωB97M-V_dipole_D": 3.26, "ωB97M-V_SMD_solvation_energy_kJ_per_mol": -850.5, "CCSD_T1_diagnostic": 0.0224, "B3LYP-D4_zero_point_energy_kJ_per_mol": 70.9, "symmetry_number": 1, "searched": {"relaxations by the learned potential": 528, "constitutions ranked by DFT": 10, "forms that DFT began to relax": 11}, "its_clusters_with_outer_waters": [{"hydrogen_bonds_given_to_the_outer_waters": 1, "hydrogen_bonds_taken_from_them": 7, "ωB97M-V_charge_on_them_e": -0.29, "B3LYP-D4_bonds_to_the_centre_Å": {"F": [1.96, 1.983, 1.989, 1.996, 2.003], "O": [1.703], "OH": [1.977]}, "ωB97M-V_chemical_potential_less_that_with_no_outer_waters_kJ_per_mol": 1.6}, {"hydrogen_bonds_given_to_the_outer_waters": 1, "hydrogen_bonds_taken_from_them": 8, "ωB97M-V_charge_on_them_e": -0.39, "B3LYP-D4_bonds_to_the_centre_Å": {"F": [1.95, 1.988, 1.989, 2.012, 2.071], "O": [1.678], "OH": [1.98]}, "ωB97M-V_chemical_potential_less_that_with_no_outer_waters_kJ_per_mol": -17.8}, {"hydrogen_bonds_given_to_the_outer_waters": 0, "hydrogen_bonds_taken_from_them": 8, "ωB97M-V_charge_on_them_e": -0.44, "B3LYP-D4_bonds_to_the_centre_Å": {"F": [1.966, 1.972, 1.978, 1.982, 2.111], "O": [1.674], "OH": [1.998]}, "ωB97M-V_chemical_potential_less_that_with_no_outer_waters_kJ_per_mol": -22.5}, {"hydrogen_bonds_given_to_the_outer_waters": 0, "hydrogen_bonds_taken_from_them": 6, "ωB97M-V_charge_on_them_e": -0.31, "B3LYP-D4_bonds_to_the_centre_Å": {"F": [1.951, 1.985, 1.999, 2.002, 2.007], "O": [1.69], "OH": [1.999]}, "ωB97M-V_chemical_potential_less_that_with_no_outer_waters_kJ_per_mol": -16.1}]}, {"species": "HF", "spin": "singlet", "most_positive_proton": {"on": "F", "ωB97M-V_charge_e": 0.511, "B3LYP-D4_bond_length_Å": 0.936}, "ωB97M-V_most_negative_donor's_charge_e": -0.51, "ωB97M-V_levels_eV": {"highest filled": -14.327, "lowest empty": 2.126}, "ωB97M-V_dipole_D": 2.17, "ωB97M-V_SMD_solvation_energy_kJ_per_mol": -17.9, "CCSD_T1_diagnostic": 0.01, "B3LYP-D4_zero_point_energy_kJ_per_mol": 23.4, "symmetry_number": 1, "searched": {"relaxations by the learned potential": 88, "constitutions ranked by DFT": 1, "forms that DFT began to relax": 1}, "its_clusters_with_outer_waters": [{"hydrogen_bonds_given_to_the_outer_waters": 1, "hydrogen_bonds_taken_from_them": 2, "ωB97M-V_charge_on_them_e": 0.17, "ωB97M-V_chemical_potential_less_that_with_no_outer_waters_kJ_per_mol": -12.1}, {"hydrogen_bonds_given_to_the_outer_waters": 1, "hydrogen_bonds_taken_from_them": 1, "ωB97M-V_charge_on_them_e": 0.16, "ωB97M-V_chemical_potential_less_that_with_no_outer_waters_kJ_per_mol": -9.1}, {"hydrogen_bonds_given_to_the_outer_waters": 1, "hydrogen_bonds_taken_from_them": 2, "ωB97M-V_charge_on_them_e": 0.17, "ωB97M-V_chemical_potential_less_that_with_no_outer_waters_kJ_per_mol": -8.6}]}, {"species": "[MoOF₆]²⁻", "spin": "singlet", "coordination_number": 7, "shape": "pentagonal bipyramidal", "opposite_each_other": ["F and O"], "bonds_to_the_centre": [{"donor": "F", "B3LYP-D4_lengths_Å": [1.97, 1.971, 1.971, 1.971, 1.971, 2.012], "ωB97M-V_bond_orders": [0.55, 0.55, 0.55, 0.55, 0.55, 0.42]}, {"donor": "O", "B3LYP-D4_lengths_Å": [1.689], "ωB97M-V_bond_orders": [1.87]}], "ωB97M-V_charges_e": {"Mo": 2.17, "F, on average": -0.61, "O": -0.53}, "ωB97M-V_levels_eV": {"highest filled": -11.119, "lowest empty": -0.121}, "ωB97M-V_dipole_D": 2.33, "ωB97M-V_SMD_solvation_energy_kJ_per_mol": -832.3, "CCSD_T1_diagnostic": 0.0223, "B3LYP-D4_zero_point_energy_kJ_per_mol": 40.2, "symmetry_number": 5, "searched": {"relaxations by the learned potential": 528, "constitutions ranked by DFT": 5, "forms that DFT began to relax": 9}, "B3LYP-D4_harmonic_wavenumbers_cm⁻¹": "104 110 168 173 293 303 305 332 332 358 359 429 460 462 504 505 556 970", "B3LYP-D4_atoms_Å": "Mo 0.000 0.000 0.000; F 0.994 -1.465 -0.865; F 0.076 -1.129 1.664; F -1.791 0.538 0.621; F 1.925 0.303 0.296; F 0.204 1.542 1.210; F -1.303 -1.326 -0.657; O -0.065 0.946 -1.398", "its_clusters_with_outer_waters": [{"hydrogen_bonds_given_to_the_outer_waters": 0, "hydrogen_bonds_taken_from_them": 7, "ωB97M-V_charge_on_them_e": -0.34, "B3LYP-D4_bonds_to_the_centre_Å": {"F": [1.936, 1.961, 1.968, 1.97, 2.012, 2.052], "O": [1.673]}, "ωB97M-V_chemical_potential_less_that_with_no_outer_waters_kJ_per_mol": -14.7}], "the_first_cluster's_B3LYP-D4_atoms_Å": "Mo 0.000 0.000 0.000; F 1.113 -1.481 -0.784; F 1.358 -0.065 1.537; F -1.334 0.389 1.349; F 1.481 0.789 -1.028; F -0.004 1.947 0.301; F -0.621 -1.713 0.724; O -1.056 0.018 -1.298; O 4.030 0.429 1.478; H 3.055 0.346 1.546; H 4.172 1.042 0.723; O 3.855 -1.709 -0.480; H 4.007 -1.082 0.257; H 2.888 -1.657 -0.627; O 0.519 3.832 -1.656; H 0.425 3.167 -0.945; H 1.482 4.039 -1.698; O -2.789 -2.934 -1.759; H -1.849 -3.228 -1.803; H -3.292 -3.661 -2.153; O 3.248 4.391 -1.834; H 3.485 4.471 -2.770; H 3.607 3.513 -1.552; O 3.946 1.916 -0.901; H 3.030 1.568 -0.929; H 4.443 1.296 -1.488; O 5.055 -0.131 -2.390; H 6.013 -0.262 -2.318; H 4.658 -0.781 -1.755; O -0.104 -3.669 -1.862; H 0.055 -4.399 -1.244; H 0.350 -2.902 -1.455; O 2.196 -2.118 3.203; H 1.869 -1.369 2.664; H 3.175 -2.040 3.159; O -0.095 2.302 -3.866; H -0.213 2.915 -4.606; H 0.130 2.880 -3.096; O 4.973 -1.671 2.989; H 5.386 -2.329 2.409; H 4.800 -0.897 2.406; O 0.981 -3.917 1.443; H 0.407 -3.240 1.039; H 1.492 -3.398 2.104"}], "run_times": ["a search by a learned potential (OrbMol-v2, with a cheap continuum), with single points by B3LYP-D4 in C-PCM water in PySCF, 4 runs (2 to 12 atoms): 18 to 98 s each on 8 vCPUs (AMD EPYC, Intel Xeon).", "relaxation of the likeliest forms by B3LYP-D4 in C-PCM water, in PySCF, 2 runs (9 atoms): 121 to 149 s each on 8 vCPUs (AMD EPYC, Intel Xeon).", "a search by a learned potential (OrbMol-v2, with a cheap continuum), with single points and forces by B3LYP-D4 in C-PCM water in PySCF, 2 runs (11 to 12 atoms): 57 to 143 s each on 8 vCPUs (AMD EPYC, Intel Xeon).", "a search by a learned potential (OrbMol-v2, with a cheap continuum and a closed-shell stand-in for the centre), with single points and forces by B3LYP-D4 in C-PCM water in PySCF, 2 runs (11 to 12 atoms): 90 to 136 s each on 8 vCPUs (AMD EPYC).", "relaxation of the likeliest forms by B3LYP-D4 in C-PCM water, in PySCF, 4 runs (2 to 8 atoms): 16 to 131 s each on 4 vCPUs (AMD EPYC, Intel Xeon).", "vibrations by B3LYP-D4 in C-PCM water, in PySCF, 4 runs (2 to 9 atoms): 5 to 241 s each on 4 vCPUs (AMD EPYC, Intel Xeon).", "def2-TZVPD single points in PySCF, in four functionals in SMD water, and in ωB97M-V also in C-PCM and a vacuum, 6 runs (2 to 9 atoms): 9 to 217 s each on 4 vCPUs (AMD EPYC, Intel Xeon).", "a search of outer waters by a learned potential (OrbMol-v2, with a cheap continuum), 8 runs (38 to 45 atoms): 374 to 932 s each on 32 vCPUs (AMD EPYC, Intel Xeon).", "relaxation with outer waters by B3LYP-D4 in C-PCM water, in PySCF, 13 runs (38 to 45 atoms): 313 to 1,576 s each on 16 vCPUs (AMD EPYC, Intel Xeon).", "a search of outer waters by a learned potential (OrbMol-v2, with a cheap continuum), with a closed-shell stand-in for the centre, 5 runs (44 to 45 atoms): 566 to 1,267 s each on 32 vCPUs (AMD EPYC, Intel Xeon).", "vibrations with outer waters by B3LYP-D4 in C-PCM water, in PySCF, 13 runs (38 to 45 atoms): 856 to 2,372 s each on 32 vCPUs (AMD EPYC, Intel Xeon).", "def2-TZVPD single points in PySCF, in three functionals in SMD water, 5 runs (44 to 45 atoms): 676 to 1,263 s each on 16 vCPUs (AMD EPYC, Intel Xeon).", "def2-TZVPD single points in PySCF, in three functionals in SMD water, 3 runs (38 atoms): 551 to 857 s each on 8 vCPUs (AMD EPYC, Intel Xeon)."]}